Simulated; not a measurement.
{"formula": "SrCuP2O7", "space_group": "P2_1/c", "property": "magnetic ground state among collinear orders", "method": {"name": "r²SCAN+U (U = 3 eV on Cu)", "program": "dft", "known_error": "It can choose the wrong order, or give one to a crystal that really has none, and on three antiferromagnets of divalent Cu in our tests, r²SCAN with a U made the strongest coupling 1.3 to 1.9 times the measured one. Its competing phases and elements may have used one too. Put on one zero, their energies agreed within 0.13 meV per atom in nine of ten, but about one magnetic run in fifty ended in another state."}, "notes": ["The moments are spins alone, and a site's is that within a sphere whose radius is about 0.4 of its atom's shortest bond.", "A label such as O3 counts that element's sites, in the structure's order.", "In our tests on ten oxides and oxychlorides of divalent Cu, the gap in r²SCAN with a U missed measured ones by 0.4 eV on average, and was from 1.0 too narrow to 0.4 too wide."], "caution": "Some of these results are doubtful; see the notes after them.", "values": {"magnetic_order": "antiferromagnetic", "kind_of_order_is_decided_in_this_method": true, "net_moment_μB_per_formula_unit": 0.0, "site_moments_μB": {"Cu": [0.75, -0.75], "O3": [0.05, -0.05], "O5": [0.04, -0.04], "O6": [0.05, -0.05], "O7": [0.04, -0.04]}, "list_of_orders": [{"order": "spins opposed in all of the Cu–Cu pairs at 4.32 Å, none at 4.83 Å and all at 5.33 Å", "energy_meV_per_magnetic_atom": -0.7}, {"order": "the ground state's order (spins opposed in none of the Cu–Cu pairs at 4.32 Å, none at 4.83 Å and all at 5.33 Å)", "energy_meV_per_magnetic_atom": -0.7}, {"order": "spins opposed in all of the Cu–Cu pairs at 4.32 Å, all at 4.83 Å and all at 5.33 Å", "energy_meV_per_magnetic_atom": -0.4}, {"order": "spins opposed in none of the Cu–Cu pairs at 4.32 Å, all at 4.83 Å and all at 5.33 Å", "energy_meV_per_magnetic_atom": -0.4}, {"order": "parallel spins", "energy_meV_per_magnetic_atom": 0}]}, "structure": {"cell": {"a": 5.397, "b": 8.132, "c": 13.526, "beta": 112.82}, "sites": [["Sr", "4e", 0.0061, 0.1544, 0.2184], ["Cu", "4e", 0.3197, 0.6453, 0.6132], ["P", "4e", 0.3313, 0.1934, 0.0122], ["P", "4e", 0.4051, 0.0373, 0.6601], ["O", "4e", 0.1173, 0.1748, 0.9012], ["O", "4e", 0.1769, 0.0606, 0.6967], ["O", "4e", 0.2746, 0.0946, 0.0982], ["O", "4e", 0.3172, 0.1163, 0.5432], ["O", "4e", 0.3361, 0.6244, 0.7663], ["O", "4e", 0.3791, 0.6629, 0.4779], ["O", "4e", 0.4779, 0.6404, 0.1504]], "relaxed_in": "r²SCAN+U (U = 3 eV on Cu)", "starting_structure": "a measured one from the Crystallography Open Database"}, "ground_state": {"method": "r²SCAN+U", "program": "dft", "energy_above_hull_meV_per_atom": 0}, "notes_on_the_results": {"notes": ["By their coarse meshes of k-points, the list's energies can be several meV off.", "The lowest orders that were compared lie within 1 meV per magnetic atom of each other, so in this method the crystal would order only below about 10 K, if at all, unless other pairs of spins couple more strongly.", "Spins are parallel out to 4.83 Å, and opposed in all of the Cu–Cu pairs at 5.33 Å and in none at 5.40 Å. The spins form (001) layers 2.8 to 3.4 Å apart, two up and two down.", "This is the lowest state found from 14 collinear starts. The list's distances and energies, per Cu, are from rougher runs with fewer k-points, on the structure relaxed from parallel spins. With the full k-points, and relaxed only where that promised a gain, this state lies 0.7 meV per Cu below parallel spins. Relaxing this order promised next to no gain, so its structure is the one to which the parallel start relaxed. The list leaves out further states, from −0.4 up.", "The electrons with a U may settle in several states, and this is the lowest that a search found in this cell."]}}